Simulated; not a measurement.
{"formula": "Sr2MgZn2Sn2(PO4)4", "space_group": "P1", "property": "electric field gradients and quadrupole couplings", "method": {"name": "r²SCAN", "program": "dft", "known_error": "In our tests on 74 crystals, 83 quadrupole couplings of various elements lay typically 10% from the measured ones, and within 25% four times in five, though small ones can be far off."}, "notes": ["The gradients are for atoms at rest. Vzz is the tensor's principal value of largest size. A coupling is the size of eQVzz/h, for the isotope's tabulated quadrupole moment Q (Stone, IAEA, INDC(NDS)-0833, 2021). A site's number counts its element's sites in the structure's order.", "Spin–orbit coupling is left out, which can move the gradients at and beside Sn. In our tests it moved some heavy elements' by next to nothing, and Bi's in Bi₂Se₃ by over half.", "The remaining notes are on the crystal's structure and ground state.", "The gap of an oxide of Zn, Cd, In or tetravalent Sn in r²SCAN is often half the real one."], "caution": "Some of these results are doubtful; see the notes after them.", "values": {"sites": {"Sr1": {"Vzz_1e21_V_per_m2": 4.36, "asymmetry": 0.43, "isotope": "87Sr", "quadrupole_coupling_size_MHz": 32.2, "highest_NQR_line_MHz": 5.28}, "Sr2": {"Vzz_1e21_V_per_m2": -6.11, "asymmetry": 0.42, "isotope": "87Sr", "quadrupole_coupling_size_MHz": 45.0, "highest_NQR_line_MHz": 7.4}, "Mg": {"Vzz_1e21_V_per_m2": -2.35, "asymmetry": 0.84, "isotope": "25Mg", "quadrupole_coupling_size_MHz": 11.3, "highest_NQR_line_MHz": 3.07}, "Zn1": {"Vzz_1e21_V_per_m2": -8.49, "asymmetry": 0.26, "Vzz_axis": "at 43° to its shortest bond (to O)", "isotope": "67Zn", "quadrupole_coupling_size_MHz": 25.0, "highest_NQR_line_MHz": 7.42}, "Zn2": {"Vzz_1e21_V_per_m2": -9.03, "asymmetry": 0.67, "Vzz_axis": "at 24° to its shortest bond (to O)", "isotope": "67Zn", "quadrupole_coupling_size_MHz": 26.7, "highest_NQR_line_MHz": 7.44}, "Sn1": {"Vzz_1e21_V_per_m2": -18.6, "asymmetry": 0.88}, "Sn2": {"Vzz_1e21_V_per_m2": -19.6, "asymmetry": 0.08}, "P1": {"Vzz_1e21_V_per_m2": 2.57, "asymmetry": 0.54}, "P2": {"Vzz_1e21_V_per_m2": 2.05, "asymmetry": 0.24}, "P3": {"Vzz_1e21_V_per_m2": 1.27, "asymmetry": 0.81}, "P4": {"Vzz_1e21_V_per_m2": -2.31, "asymmetry": 0.54}, "O1": {"Vzz_1e21_V_per_m2": 7.88, "asymmetry": 0.07, "isotope": "17O", "quadrupole_coupling_size_MHz": 4.87, "highest_NQR_line_MHz": 1.46}, "O2": {"Vzz_1e21_V_per_m2": 7.29, "asymmetry": 0.22, "isotope": "17O", "quadrupole_coupling_size_MHz": 4.52, "highest_NQR_line_MHz": 1.34}, "O3": {"Vzz_1e21_V_per_m2": 9.26, "asymmetry": 0.19, "isotope": "17O", "quadrupole_coupling_size_MHz": 5.73, "highest_NQR_line_MHz": 1.71}, "O4": {"Vzz_1e21_V_per_m2": 9.19, "asymmetry": 0.1, "isotope": "17O", "quadrupole_coupling_size_MHz": 5.69, "highest_NQR_line_MHz": 1.7}, "O5": {"Vzz_1e21_V_per_m2": 7.74, "asymmetry": 0.12, "isotope": "17O", "quadrupole_coupling_size_MHz": 4.79, "highest_NQR_line_MHz": 1.43}, "O6": {"Vzz_1e21_V_per_m2": 8.27, "asymmetry": 0.89, "isotope": "17O", "quadrupole_coupling_size_MHz": 5.12, "highest_NQR_line_MHz": 1.38}, "O7": {"Vzz_1e21_V_per_m2": 9.64, "asymmetry": 0.57, "isotope": "17O", "quadrupole_coupling_size_MHz": 5.97, "highest_NQR_line_MHz": 1.7}, "O8": {"Vzz_1e21_V_per_m2": 7.94, "asymmetry": 0.64, "isotope": "17O", "quadrupole_coupling_size_MHz": 4.92, "highest_NQR_line_MHz": 1.38}, "O9": {"Vzz_1e21_V_per_m2": 9.1, "asymmetry": 0.67, "isotope": "17O", "quadrupole_coupling_size_MHz": 5.63, "highest_NQR_line_MHz": 1.57}, "O10": {"Vzz_1e21_V_per_m2": 7.81, "asymmetry": 0.43, "isotope": "17O", "quadrupole_coupling_size_MHz": 4.84, "highest_NQR_line_MHz": 1.4}, "O11": {"Vzz_1e21_V_per_m2": 9.61, "asymmetry": 0.22, "isotope": "17O", "quadrupole_coupling_size_MHz": 5.95, "highest_NQR_line_MHz": 1.77}, "O12": {"Vzz_1e21_V_per_m2": 7.99, "asymmetry": 0.29, "isotope": "17O", "quadrupole_coupling_size_MHz": 4.94, "highest_NQR_line_MHz": 1.46}, "O13": {"Vzz_1e21_V_per_m2": 9.6, "asymmetry": 0.62, "isotope": "17O", "quadrupole_coupling_size_MHz": 5.95, "highest_NQR_line_MHz": 1.68}, "O14": {"Vzz_1e21_V_per_m2": 9.08, "asymmetry": 0.6, "isotope": "17O", "quadrupole_coupling_size_MHz": 5.62, "highest_NQR_line_MHz": 1.59}, "O15": {"Vzz_1e21_V_per_m2": 9.26, "asymmetry": 0.93, "isotope": "17O", "quadrupole_coupling_size_MHz": 5.73, "highest_NQR_line_MHz": 1.53}, "O16": {"Vzz_1e21_V_per_m2": 8.48, "asymmetry": 0.11, "isotope": "17O", "quadrupole_coupling_size_MHz": 5.25, "highest_NQR_line_MHz": 1.57}}}, "structure": {"cell": {"a": 5.696, "b": 8.108, "c": 9.25, "alpha": 69.43, "beta": 78.15, "gamma": 85.81}, "sites": [["Sr", "1a", 0, 0, 0], ["Sr", "1a", 0.3197, 0.5628, 0.9475], ["Mg", "1a", 0.9558, 0.402, 0.7855], ["Zn", "1a", 0.1336, 0.0841, 0.3913], ["Zn", "1a", 0.3139, 0.345, 0.3825], ["Sn", "1a", 0.5665, 0.9508, 0.5087], ["Sn", "1a", 0.744, 0.5913, 0.3992], ["P", "1a", 0.3892, 0.7991, 0.2102], ["P", "1a", 0.5114, 0.2156, 0.7093], ["P", "1a", 0.7943, 0.3374, 0.1758], ["P", "1a", 0.9449, 0.7451, 0.7259], ["O", "1a", -0.0129, 0.8095, 0.8532], ["O", "1a", 0.1551, 0.6214, 0.6964], ["O", "1a", 0.205, 0.9288, 0.2566], ["O", "1a", 0.2669, 0.2569, 0.7964], ["O", "1a", 0.3312, 0.7838, 0.0625], ["O", "1a", 0.3801, 0.6111, 0.3432], ["O", "1a", 0.5039, 0.0261, 0.71], ["O", "1a", 0.5332, 0.3782, 0.1606], ["O", "1a", 0.5533, 0.3377, 0.5326], ["O", "1a", 0.6497, 0.8548, 0.1922], ["O", "1a", 0.7176, 0.2399, 0.7842], ["O", "1a", 0.7208, 0.6262, 0.7734], ["O", "1a", 0.81, 0.1569, 0.3103], ["O", "1a", 0.9013, 0.4839, 0.2149], ["O", "1a", 0.923, 0.8998, 0.5704], ["O", "1a", 0.9499, 0.3269, 0.0223]], "relaxed_in": "r²SCAN", "starting_structure": "a calculated one from the Materials Project"}, "ground_state": {"method": "r²SCAN", "program": "dft", "energy_above_hull_meV_per_atom": 106, "magnetic_order": "none"}, "notes_on_the_results": {"notes": ["Where the asymmetry is near 1, Vzz's sign and axis say little.", "The remaining notes are on the crystal's structure and ground state.", "Learned potentials relaxed some other structures of this formula and put them higher, and DFT didn't calculate them, so one may still be lower."]}, "run_times": {"this_property": ["r²SCAN single point with electric field gradients (27 atoms, 112 k-points): 36 s on 16 vCPUs (AMD EPYC)."]}}